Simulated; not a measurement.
{"material": "amorphous La₂O₃", "defect": "Co in place of La", "method": "These results are calculated by density functional theory, in the hybrid HSE06 unless a key names another functional. The film is modelled by 6 periodic cells, with no surface, which were chosen from 9 for a low energy and a wide gap. First the learned potential PET-MAD-S 1.6 quenched them from the melt at about 400 K/ps, with springs to keep hot anions from pairing. r²SCAN then aged each by keeping whichever of over 100 local disturbances lowered it, and r²SCAN+rVV10 relaxed it to zero stress. Plain r²SCAN then relaxed its atoms once more. Each site is a random La atom of a cell. The film only relaxes about the defect, and isn't melted or annealed with it, so an impurity that was there during growth may be bonded otherwise. Our plane-wave PAW DFT code relaxed each charge at fixed volume and spin, first in r²SCAN (500 eV) from distorted starts and from the neighbouring charges' structures, and then in HSE06 (450 eV) from the best of those, at Γ. Spin–orbit coupling and zero-point motion are left out. Charged cells have Kumagai and Oba's correction, and vertical levels that of Gake et al., both in our own code, with the film's dielectric constants from perturbation theory in r²SCAN, at Γ in one to three of its cells.", "known_error": "In our tests, mostly on vacancies, H and main-group guests in oxides and nitrides, a site's thermodynamic level in HSE06 moved by 0.05 eV in VASP at the same structures (root mean square), by 0.2 in a cell four times as large, and by 0.2 with 60% more starts, which moved a mean of six sites by 0.1. Most hardly moved, and a few by 1 eV or more. Those starts moved HSE06's vertical levels by 0.4 eV, and formation energies in both HSE06 and r²SCAN by 0.2, apart from two sites in Si₃N₄. Where we compared them, HSE06's gaps of such cells lay from about 1.5 eV under measured ones (SiO₂ and AlN) to about 1 over (Nb₂O₅), so whether a level near an edge is in a real film's gap isn't settled.", "check_against_measurements": "In HSE06, eleven vertical levels in amorphous oxides were 0.9 eV from measured absorption, photoemission and detrapping energies (root mean square), which misses our bar of 0.6, though an absorption also has the attraction that these leave out. The error in a change was 1.2 eV, against 2.1 for predicting none. HSE06's thermodynamic levels in two silicate glasses failed against redox potentials in melts: under 80% of pairs were in order, and changes were worse than predicting none. A melt compensates each charge and these cells don't, and the errors follow the defect's charge, by about 1 eV for each unit.", "definitions": "A level is the Fermi level at which two relaxed charges are equal in energy, whatever barrier lies between them. A vertical level keeps the atoms of its first charge, and has no attraction between electron and hole. Each method's edges are its own highest filled and lowest empty levels of the same cell with nothing added. They can be tail states, and they and the film's own traps can lie on the miscoordinated atoms that a fast quench leaves. U is the level at which a charge gains an electron less that at which it loses one. It is given only at sites where every carrier is on or beside the defect, and the spin on the Co changes in both steps with no bond between anions made or broken, so its mean needn't be the difference of the mean levels. A carrier counts as spread if under about half of it lies in a sphere of 15 atoms' volume. So small a cell can't hold a shallow, hydrogen-like state. A state with no unpaired electron is spin-restricted. Each method has its own state of each charge, which is the lowest that it found, except that one with a spread carrier has to be 0.7 eV lower to count, and one with a carrier trapped elsewhere 0.5 eV. Charges that weren't tried can be lower, as the film itself can trap further carriers. A bond is any contact within 0.45 Å of the covalent radii's sum that no third atom bridges at over 80°. Formation energies have the Fermi level at the method's own valence edge, and exchange atoms with fcc Co and double hcp La. They leave out what the glass itself gained, where undoing the defect shows a gain. If the Co held all the change, its formal valence would be the charge plus 3. An atom's spin or share is that in its Voronoi cell.", "charges_tried": ["+1", "0", "−1", "−2"], "site": "1 of 6", "place_angstrom": [8.21, 11.82, 6.51], "bonds_of_the_La_that_was_there_in_r2scan": "O at 2.32, O at 2.33, O at 2.38, O at 2.44, O at 2.46, O at 2.72 Å", "the_host_cells_atoms_by_number_of_bonds_in_r2scan": {"La": {"5": 2, "6": 22, "7": 17, "8": 1}, "O": {"3": 2, "4": 44, "5": 15, "6": 2}}, "structure_before_relaxing_made_from_the_r2scan_host": {"lattice_angstrom": [[12.027, 0.23, 0.23], [0.225, 12.414, -0.317], [0.245, -0.328, 12.133]], "positions_angstrom": {"La1": [6.06, 0.1, 10.28], "La2": [2.31, 11.12, 9.7], "La3": [4.23, 10.18, 3.52], "La4": [5.82, 3.58, 11.82], "La5": [10.24, 11.91, 10.28], "La6": [8.06, 4.83, 2.61], "La7": [2.68, 5.59, 10.48], "La8": [1.64, 2.22, 10.28], "La9": [10.46, 7.85, 5.32], "La10": [8.44, 8.94, 8.68], "La11": [3.69, 0.41, 1.14], "La12": [8.68, 6.9, 11.78], "La13": [6.08, 7.59, 5.55], "La14": [1.89, 1.33, 4.78], "La15": [4.69, 2.47, 7.89], "La16": [1.86, 6.72, 3.96], "La17": [10.92, 2.04, 8.06], "La18": [7.89, 3.05, 5.91], "La19": [10.48, 9.98, 0.78], "La20": [12.02, 8.44, 9.94], "La21": [5.65, 0.74, 4.33], "La22": [10.21, 0.74, 4.25], "La23": [6.44, 10.21, 0.36], "La24": [6.69, 5.4, 8.74], "La25": [4.8, 11.11, 6.89], "La26": [12.77, 10.44, 3.64], "La27": [10.15, 3.08, 11.61], "La28": [5.02, 7.0, 1.94], "La29": [11.16, 4.2, 4.68], "La30": [8.05, 9.98, 3.64], "La31": [2.45, 8.18, 7.1], "La32": [12.13, 0.87, 1.32], "La33": [2.09, 3.74, 1.67], "La34": [11.43, 6.48, 1.63], "La35": [10.75, 5.68, 8.29], "La36": [7.64, 1.15, 1.41], "La37": [1.79, 4.49, 6.97], "La38": [4.96, 8.41, 9.93], "La39": [-0.36, 10.62, 6.63], "La40": [4.68, 4.27, 4.52], "La41": [2.13, 8.89, 0.52], "O42": [6.67, 15.31, 3.55], "O43": [10.18, 0.83, 12.66], "O44": [6.18, 3.08, 9.66], "O45": [8.02, 11.68, 11.45], "O46": [12.71, 5.19, 3.24], "O47": [3.74, 9.72, 8.36], "O48": [10.08, 10.51, 5.04], "O49": [8.19, 8.41, 5.53], "O50": [3.61, -0.27, 5.23], "O51": [4.93, 5.98, 10.16], "O52": [11.24, 11.61, 2.31], "O53": [4.13, 9.05, 5.65], "O54": [0.99, 9.72, 8.24], "O55": [7.79, 3.27, 0.75], "O56": [0.81, 8.76, 5.38], "O57": [8.37, 9.17, 1.33], "O58": [9.26, 3.05, 3.93], "O59": [9.66, 4.15, 6.99], "O60": [2.84, 3.67, 8.86], "O61": [6.36, 1.2, 6.61], "O62": [0.34, 0.31, 9.21], "O63": [3.15, 6.08, 5.79], "O64": [12.26, -0.14, 5.5], "O65": [0.18, 1.83, 3.12], "O66": [6.65, 5.93, 0.74], "O67": [6.82, 10.91, 8.23], "O68": [5.76, 1.3, 12.34], "O69": [12.46, 2.97, 6.36], "O70": [11.65, 3.73, 9.54], "O71": [9.92, 6.11, 3.69], "O72": [10.47, 8.05, 7.76], "O73": [12.19, 3.25, 0.33], "O74": [6.25, 5.93, 3.83], "O75": [5.4, -0.7, 2.39], "O76": [9.75, 11.13, 8.1], "O77": [3.37, 2.08, 2.91], "O78": [2.57, 8.07, 10.4], "O79": [2.37, 11.26, 1.96], "O80": [3.37, 2.91, 5.96], "O81": [1.17, 6.3, 8.57], "O82": [11.95, 6.03, 6.03], "O83": [6.0, 8.74, 3.21], "O84": [3.52, 5.35, 2.78], "O85": [7.18, 8.46, 10.69], "O86": [1.92, 6.2, 12.65], "O87": [3.96, 0.41, 8.9], "O88": [8.23, 12.45, 3.33], "O89": [9.57, 5.42, 0.74], "O90": [2.79, 8.46, 2.81], "O91": [9.47, 1.61, 9.86], "O92": [2.41, 12.83, 11.41], "O93": [6.44, 10.93, 5.06], "O94": [6.06, 4.38, 6.74], "O95": [6.32, 7.57, 7.95], "O96": [8.83, 6.16, 9.56], "O97": [11.71, 8.67, 2.54], "O98": [3.4, 3.55, 11.76], "O99": [4.47, 8.76, 0.38], "O100": [9.95, 9.49, 10.46], "O101": [0.57, 10.22, 11.31], "O102": [11.13, 7.52, 11.95], "O103": [4.73, -1.43, 11.38], "O104": [9.4, 1.2, 6.42], "Co105": [8.21, 11.82, 6.51]}}, "gap_in_hse06_ev": 4.92, "gap_in_r2scan_ev": 3.86, "levels": [{"charges": "+1/0", "above_valence_edge_in_hse06_ev": 0.78, "below_conduction_edge_in_hse06_ev": 4.15, "above_valence_edge_in_r2scan_ev": 0.47}, {"charges": "0/−1", "above_valence_edge_in_hse06_ev": 1.96, "below_conduction_edge_in_hse06_ev": 2.96, "above_valence_edge_in_r2scan_ev": 1.7}, {"charges": "−1/−2", "above_valence_edge_in_hse06_ev": 4.0, "below_conduction_edge_in_hse06_ev": 0.92, "above_valence_edge_in_r2scan_ev": 2.91}], "vertical_levels": [{"from_charge": "+1", "to_charge": "0", "above_valence_edge_in_hse06_ev": 2.14, "below_conduction_edge_in_hse06_ev": 2.79}, {"from_charge": "0", "to_charge": "−1", "above_valence_edge_in_hse06_ev": 3.48, "below_conduction_edge_in_hse06_ev": 1.45}, {"from_charge": "−1", "to_charge": "0", "above_valence_edge_in_hse06_ev": 0.54, "below_conduction_edge_in_hse06_ev": 4.38}, {"from_charge": "−1", "to_charge": "−2", "above_valence_edge_in_hse06_ev": 5.1, "below_conduction_edge_in_hse06_ev": -0.18, "notes_on_hse06": ["Here it lies within the conduction band."]}, {"from_charge": "−2", "to_charge": "−1", "above_valence_edge_in_hse06_ev": 2.69, "below_conduction_edge_in_hse06_ev": 2.23}], "u_by_charge_in_hse06_ev": {"0": 1.18, "−1": 2.04}, "states_in_hse06": [{"charge": "+1", "unpaired_electrons": 3, "carriers": "on or beside the defect", "lowest_of_the_charges_tried_at_fermi_levels": "below 0.78 eV", "formation_energy_in_r2scan_ev": 5.06, "correction_included_in_hse06_ev": -0.05, "bonds_of_the_added_Co": "O at 1.85, O at 1.86, O at 1.87, O at 1.87, O at 1.89 Å", "atoms_with_most_spin": [{"atom": "Co105", "spin": 2.43}, {"atom": "O93", "spin": 0.38, "from_the_added_atom_angstrom": 1.9, "bonds": "Co at 1.87, La at 2.44, La at 2.47, La at 2.64 Å"}], "other_minima": [{"uncorrected_energy_over_this_in_hse06_ev": 0.18, "unpaired_electrons": 1, "carriers": "some trapped elsewhere in the film"}, {"uncorrected_energy_over_this_in_hse06_ev": 0.23, "unpaired_electrons": 3}, {"uncorrected_energy_over_this_in_hse06_ev": 0.33, "unpaired_electrons": 5}], "unpaired_electrons_tried_in_either_method": [1, 3, 5], "starts": {"HSE06": 4, "r²SCAN": 19}, "largest_force_ev_per_angstrom": 0.036, "relaxed_positions_of_atoms_that_moved_over_0.15_angstrom": {"La1": [5.94, 0.31, 10.38], "La5": [10.08, 12.14, 10.11], "La7": [2.72, 5.51, 10.34], "La9": [10.45, 7.66, 5.4], "La10": [8.45, 9.13, 8.53], "La11": [3.65, 0.51, 1.26], "La14": [1.94, 1.22, 4.66], "La17": [10.95, 1.97, 7.92], "La19": [10.49, 10.08, 0.59], "La21": [6.03, 0.53, 4.44], "La25": [5.0, 11.14, 7.0], "La27": [10.06, 3.24, 11.45], "La28": [5.13, 7.12, 2.07], "La30": [8.25, 9.9, 3.75], "La31": [2.59, 8.25, 7.12], "La32": [12.03, 1.1, 1.32], "La33": [2.07, 3.97, 1.55], "La38": [5.06, 8.29, 9.99], "La39": [-0.44, 10.46, 6.54], "La41": [2.12, 8.7, 0.41], "O42": [6.62, 15.14, 3.68], "O43": [10.16, 0.94, 12.46], "O44": [6.05, 2.99, 9.71], "O46": [12.68, 5.35, 3.19], "O47": [3.89, 9.76, 8.47], "O48": [10.45, 9.99, 4.69], "O50": [3.95, -0.25, 5.35], "O51": [5.06, 5.89, 10.19], "O53": [4.29, 9.15, 5.75], "O56": [0.96, 8.69, 5.35], "O59": [9.72, 4.01, 6.95], "O61": [6.5, 1.08, 6.95], "O64": [12.12, -0.19, 5.59], "O65": [0.03, 1.84, 3.18], "O67": [7.07, 11.34, 8.25], "O68": [5.74, 1.41, 12.47], "O70": [11.7, 3.64, 9.38], "O76": [9.49, 11.34, 7.69], "O77": [3.16, 2.3, 2.85], "O78": [2.71, 7.88, 10.27], "O79": [2.39, 11.68, 2.51], "O83": [6.07, 8.84, 3.45], "O85": [7.33, 8.62, 10.62], "O86": [1.82, 6.09, 12.46], "O88": [8.32, 12.3, 3.07], "O91": [9.4, 1.79, 9.66], "O93": [7.21, 11.18, 5.56], "O96": [8.84, 5.57, 9.82], "O97": [11.96, 8.81, 2.02], "O100": [10.15, 9.8, 10.14], "O101": [0.86, 9.92, 11.31], "O102": [10.91, 7.56, 11.75], "O103": [4.74, -1.28, 11.52], "O104": [9.05, 0.91, 6.4], "Co105": [8.05, 12.17, 6.89]}}, {"charge": "0", "unpaired_electrons": 2, "carriers": "on or beside the defect", "lowest_of_the_charges_tried_at_fermi_levels": "above 0.78 eV and below 1.96 eV", "formation_energy_in_r2scan_ev": 5.53, "bonds_of_the_added_Co": "O at 1.83, O at 1.85, O at 1.85, O at 1.88 Å", "atoms_with_most_spin": [{"atom": "Co105", "spin": 1.92}], "other_minima": [{"uncorrected_energy_over_this_in_hse06_ev": 0.11, "unpaired_electrons": 4}], "unpaired_electrons_tried_in_either_method": [0, 2, 4], "starts": {"HSE06": 2, "r²SCAN": 15}, "largest_force_ev_per_angstrom": 0.036, "relaxed_positions_of_atoms_that_moved_over_0.15_angstrom": {"La1": [5.96, 0.22, 10.36], "La5": [10.18, 12.1, 10.2], "La10": [8.44, 9.15, 8.57], "La21": [5.91, 0.56, 4.44], "La25": [5.0, 11.12, 6.91], "La30": [8.13, 9.95, 3.77], "La32": [12.08, 1.04, 1.38], "La33": [2.08, 3.94, 1.58], "La39": [-0.47, 10.49, 6.55], "La41": [2.11, 8.74, 0.43], "O42": [6.64, 15.21, 3.68], "O46": [12.69, 5.34, 3.21], "O48": [10.4, 10.08, 4.75], "O50": [3.77, -0.19, 5.36], "O61": [6.53, 1.0, 6.87], "O65": [0.02, 1.83, 3.21], "O67": [7.07, 11.28, 8.16], "O76": [9.57, 11.4, 7.87], "O77": [3.16, 2.25, 2.83], "O78": [2.67, 7.93, 10.29], "O79": [2.37, 11.62, 2.4], "O82": [11.88, 5.91, 6.09], "O85": [7.3, 8.59, 10.62], "O86": [1.85, 6.11, 12.5], "O88": [8.29, 12.37, 3.18], "O91": [9.43, 1.75, 9.78], "O96": [8.8, 5.74, 9.74], "O97": [11.95, 8.79, 2.1], "O100": [10.11, 9.75, 10.23], "O101": [0.81, 9.97, 11.33], "O102": [10.94, 7.54, 11.8], "O104": [9.15, 0.98, 6.51], "Co105": [8.19, 12.36, 7.16]}}, {"charge": "−1", "unpaired_electrons": 3, "carriers": "on or beside the defect", "lowest_of_the_charges_tried_at_fermi_levels": "above 1.96 eV and below 4.00 eV", "formation_energy_in_r2scan_ev": 7.23, "correction_included_in_hse06_ev": 0.18, "bonds_of_the_added_Co": "O at 2.00, O at 2.00, O at 2.04, O at 2.05 Å", "atoms_with_most_spin": [{"atom": "Co105", "spin": 2.72}], "other_minima": [{"uncorrected_energy_over_this_in_hse06_ev": 0.44, "unpaired_electrons": 1}], "unpaired_electrons_tried_in_either_method": [1, 3], "starts": {"HSE06": 3, "r²SCAN": 16}, "largest_force_ev_per_angstrom": 0.033, "relaxed_positions_of_atoms_that_moved_over_0.15_angstrom": {"La5": [10.2, 12.06, 10.19], "La9": [10.44, 7.72, 5.39], "La10": [8.43, 9.19, 8.6], "La21": [5.88, 0.59, 4.44], "La25": [4.98, 11.12, 6.91], "La30": [8.13, 9.97, 3.78], "La32": [12.08, 1.02, 1.37], "La33": [2.09, 3.92, 1.59], "La39": [-0.49, 10.51, 6.55], "O48": [10.4, 10.08, 4.75], "O50": [3.73, -0.21, 5.31], "O61": [6.4, 1.1, 6.78], "O65": [0.03, 1.84, 3.19], "O67": [6.95, 11.14, 8.25], "O76": [9.66, 11.31, 7.95], "O77": [3.16, 2.21, 2.82], "O78": [2.66, 7.95, 10.31], "O79": [2.37, 11.54, 2.31], "O86": [1.86, 6.11, 12.52], "O88": [8.28, 12.38, 3.17], "O91": [9.43, 1.73, 9.78], "O96": [8.81, 5.69, 9.77], "O97": [11.95, 8.77, 2.11], "O100": [10.09, 9.71, 10.32], "O101": [0.79, 9.99, 11.32], "O102": [10.96, 7.5, 11.81], "O104": [9.26, 1.06, 6.45], "Co105": [8.16, 12.34, 7.12]}}, {"charge": "−2", "unpaired_electrons": 2, "carriers": "on or beside the defect", "lowest_of_the_charges_tried_at_fermi_levels": "above 4.00 eV", "formation_energy_in_r2scan_ev": 10.14, "correction_included_in_hse06_ev": 0.47, "bonds_of_the_added_Co": "O at 1.94, O at 1.98, O at 2.17 Å", "atoms_with_most_spin": [{"atom": "Co105", "spin": 1.97}], "other_minima": [{"uncorrected_energy_over_this_in_hse06_ev": 0.13, "unpaired_electrons": 2}, {"uncorrected_energy_over_this_in_hse06_ev": 0.45, "unpaired_electrons": 4, "carriers": "some trapped elsewhere in the film"}], "unpaired_electrons_tried_in_either_method": [0, 2, 4], "starts": {"HSE06": 3, "r²SCAN": 16}, "largest_force_ev_per_angstrom": 0.038, "relaxed_positions_of_atoms_that_moved_over_0.15_angstrom": {"La10": [8.38, 9.13, 8.63], "La18": [7.92, 2.93, 6.02], "La21": [5.82, 0.59, 4.44], "La25": [4.97, 11.11, 6.89], "La30": [8.12, 10.01, 3.78], "La38": [5.01, 8.57, 9.87], "La39": [-0.67, 10.6, 6.54], "O42": [6.63, 15.23, 3.7], "O48": [10.38, 10.12, 4.75], "O51": [4.92, 6.14, 10.03], "O54": [0.85, 9.82, 8.11], "O56": [0.84, 8.63, 5.28], "O61": [6.37, 1.05, 6.78], "O65": [0.05, 1.8, 3.19], "O67": [6.55, 10.62, 8.55], "O76": [9.47, 11.32, 8.03], "O77": [3.1, 2.06, 2.79], "O91": [9.51, 1.76, 9.89], "O93": [6.34, 10.78, 4.96], "O96": [8.8, 5.89, 9.68], "O97": [11.94, 8.78, 2.15], "O100": [10.03, 9.67, 10.33], "O102": [10.99, 7.52, 11.82], "Co105": [8.13, 12.44, 7.18]}}]}